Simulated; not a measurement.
{"formula": "BaMo2O4(PO4)2", "space_group": "P2_1/c", "property": "Seebeck coefficient against doping and temperature", "of": {"carriers": "electrons"}, "method": {"name": "Boltzmann equation at a constant relaxation time, on HSE06's bands with spin–orbit coupling, as our own script fitted them to its levels and r²SCAN's", "program": "The DFT code and BoltzTraP2 26.3.1", "known_error": "In our only tests with gaps over 1 eV in r²SCAN, on three oxides and TiCoSb, whose gaps reach 2.2 eV, it fell short of all 14 measured coefficients, typically by a third. Our checks add no k-points between the lines that a note describes, so a value can occasionally be off by several times what they show, above all where many bands cross near an edge, as in a supercell."}, "notes": ["Each mass is that of one parabolic band with as many electrons and the same conductivity or Seebeck coefficient.", "The values without an axis are for grains of all orientations side by side. In so low a symmetry the axes are the conductivity's principal ones, which are found anew at each doping and temperature.", "While one sign of carrier conducts, the coefficient depends on how the relaxation time changes with energy, and not on its length. The second set of values has scattering in proportion to the density of states, which in doped crystals missed measurements by more, nearly always falling short, and sometimes had the wrong sign.", "Doping only moves the Fermi level in the static crystal's bands, which is crude at 10²¹ per cm³. Phonon drag and polarons are left out, and whether the crystal can be so doped or so heated isn't calculated.", "The remaining notes are on the crystal's structure and ground state.", "In a wide-gap oxide of Ti, V, Nb, Ta, Mo or W, the gap in r²SCAN is typically 0 to 15% below the measured edge of absorption, by our tests."], "caution": "Some of these results are doubtful; see the notes after them.", "values": {"net_doping_per_cm3": [1e+18, 1e+19, 1e+20, 1e+21], "seebeck_coefficient_microvolt_per_K": {"300 K": [-757, -558, -360, -162], "600 K": [-815, -617, -418, -221], "900 K": [-840, -642, -443, -244]}, "seebeck_coefficient_with_scattering_by_density_of_states_microvolt_per_K": {"300 K": [-742, -544, -346, -148], "600 K": [-824, -626, -428, -234], "900 K": [-859, -661, -463, -265]}, "seebeck_coefficient_by_axis_microvolt_per_K": {"best conducting": {"300 K": [-749, -551, -352, -153], "600 K": [-808, -609, -411, -214], "900 K": [-836, -637, -439, -240]}, "second": {"300 K": [-790, -591, -393, -196], "600 K": [-840, -641, -443, -243], "900 K": [-854, -656, -457, -256]}, "third": {"300 K": [-765, -567, -368, -171], "600 K": [-819, -620, -422, -224], "900 K": [-838, -640, -441, -240]}}, "conductivity_over_relaxation_time_1e18_per_ohm_m_s": {"300 K": [0.0048, 0.047, 0.47, 4.2], "600 K": [0.0033, 0.033, 0.33, 3.1], "900 K": [0.0027, 0.027, 0.27, 2.5]}, "conductivity_over_relaxation_time_by_axis_1e18_per_ohm_m_s": {"best conducting": {"300 K": [0.011, 0.11, 1.1, 9.5], "600 K": [0.0071, 0.071, 0.7, 6.5], "900 K": [0.0056, 0.056, 0.56, 5.3]}, "second": {"300 K": [0.0023, 0.023, 0.23, 2.2], "600 K": [0.002, 0.02, 0.2, 2.0], "900 K": [0.0018, 0.018, 0.18, 1.7]}, "third": {"300 K": [0.001, 0.01, 0.1, 0.92], "600 K": [0.00074, 0.0074, 0.074, 0.7], "900 K": [0.0006, 0.006, 0.06, 0.58]}}, "fermi_level_above_the_conduction_band_bottom_eV": {"300 K": [-0.18, -0.12, -0.06, 0.01], "600 K": [-0.41, -0.29, -0.17, -0.04], "900 K": [-0.64, -0.46, -0.29, -0.1]}, "conductivity_mass_in_electron_masses": {"300 K": [5.9, 5.9, 6.0, 6.7], "600 K": [8.6, 8.6, 8.6, 9.2], "900 K": [11, 11, 11, 11]}, "seebeck_mass_in_electron_masses": {"300 K": [7.7, 7.7, 7.6, 6.8], "600 K": [6.0, 6.0, 6.0, 5.7], "900 K": [4.9, 4.9, 4.9, 4.6]}, "highest_power_factor_over_relaxation_time_1e10_W_per_m_K2_s": {"300 K": 11, "600 K": 15, "900 K": 15}, "doping_at_that_power_factor_per_cm3": {"300 K": 7e+20, "600 K": 1e+21, "900 K": 1e+21}, "seebeck_coefficient_at_that_power_factor_microvolt_per_K": {"300 K": -188, "600 K": -221, "900 K": -244}, "gap_of_these_bands_eV": 4.48}, "structure": {"cell": {"a": 6.396, "b": 7.174, "c": 10.045, "beta": 95.04}, "sites": [["Ba", "2a", 0, 0, 0], ["Mo", "4e", 0.273, 0.0324, 0.6745], ["P", "4e", 0.2356, 0.0554, 0.344], ["O", "4e", 0.0437, 0.5745, 0.8156], ["O", "4e", 0.2197, 0.1644, 0.4731], ["O", "4e", 0.231, 0.6808, 0.1016], ["O", "4e", 0.2499, 0.1784, 0.2203], ["O", "4e", 0.3155, 0.5226, 0.3394], ["O", "4e", 0.4335, 0.5709, 0.857]], "relaxed_in": "r²SCAN", "starting_structure": "a measured one from the Crystallography Open Database"}, "ground_state": {"method": "r²SCAN", "program": "dft", "energy_above_hull_meV_per_atom": 0, "magnetic_order": "none"}, "notes_on_the_results": {"notes": ["The electrons are so heavy that they may hop rather than move in bands, which the calculation assumes.", "The bands are r²SCAN's, corrected by a fit to HSE06's own levels at 36 k-points. Near the edges the fit misses a point that is left out of it by about 3 meV, on average.", "The bands have a gap of 4.48 eV, against a gap of 3.29 eV in r²SCAN with spin–orbit coupling.", "Within 0.3 eV of their bottom, the conduction bands have minima at the zone-boundary point k = (0.5, 0, 0) (one valley), at the zone-boundary point k = (0.5, 0.5, 0) (one valley, 0.02 eV higher) and at the zone-boundary point k = (0.5, 0.5, −0.5) (one valley, shared by 2 bands, 0.09 eV higher). Here k is in the reciprocal axes of the conventional cell. Valleys with a barrier of under 15 meV between them count as one. Where two bands cross, the interpolation can make the crossing look like a valley.", "The sums count the calculated bands' states within 1.2 eV of the band edges, with BoltzTraP2's limit on the Fermi function's argument (fd._FD_XMAX) set to 60. For the second set, our script finds the mean squared velocity at each energy in bins of 0.005 meV, on up to eight randomly shifted k-meshes.", "BoltzTraP2 interpolated the bands from 378 k-points that symmetry leaves distinct, and misses further points near the edges by about 2 meV. The crystal's lattice planes lie up to 10.0 Å apart, so each k-point near a band edge was put on a line of 12 across the zone, at right angles to those planes. As a check, the sums were repeated with lines of half as many, and with a Fourier series that is smoother from one line to the next, each time with other random shifts. That changes the given tables of Seebeck coefficients and conductivities by 2% or less, with a coefficient's size taken as at least 86 μV/K and at most 500.", "The highest power factor is sought among the dopings of 10¹⁷ to 10²¹ per cm³ that give the coefficient the carriers' own sign, and leave the Fermi level within 0.5 eV of the gap. At 600 and 900 K it is still rising at one of those limits."]}, "run_times": {"this_property": ["r²SCAN+SOC single point with band energies, 5 runs (34 atoms, 24 k-points): from 28 s (bands at 6 k-points) to 68 s (bands at 51 k-points) on 16 vCPUs (AMD EPYC), summing to 4.2 min.", "Gaussian-process model of a hybrid's correction to the bands, 3 runs: 1 to 2 s each on 4 vCPUs (AMD EPYC), summing to 4 s.", "HSE06+SOC single point with band energies, 5 runs (34 atoms, 12 k-points, bands at 6 k-points, light settings): 97 s to 2.0 min each on 32 vCPUs (AMD EPYC), summing to 8.7 min.", "r²SCAN+SOC single point with band energies, 5 runs (34 atoms, 24 k-points): from 64 s (bands at 54 k-points) to 3.4 min (bands at 55 k-points) on 16 vCPUs (Intel Xeon), summing to 9.0 min.", "BoltzTraP2, band interpolation and Boltzmann transport, 3 runs (34 atoms): from 40 s to 70 s (both of those: 29 bands, 378 irreducible k-points) on 4 vCPUs (AMD EPYC), summing to 2.6 min.", "BoltzTraP2, band interpolation and search for valleys (34 atoms, 29 bands, 112 irreducible k-points): 7 s on 4 vCPUs (AMD EPYC).", "Together these used 8.3 vCPU-hours."]}}